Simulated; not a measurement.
{"formula": "Ag5PdTe6", "space_group": "C2/m", "property": "electric field gradients and quadrupole couplings", "method": {"name": "r²SCAN+rVV10", "program": "our DFT code", "known_error": "In our tests on 74 crystals, 83 quadrupole couplings of various elements lay typically 10% from the measured ones, and within 25% four times in five, though small ones can be far off."}, "notes": ["The gradients are for atoms at rest. Vzz is the tensor's principal value of largest size. A coupling is the size of eQVzz/h, for the isotope's tabulated quadrupole moment Q (Stone, IAEA, INDC(NDS)-0833, 2021). A site's number counts its element's sites in the structure's order.", "Spin–orbit coupling is left out, which can move the gradients at and beside Te. In our tests it moved some heavy elements' by next to nothing, and Bi's in Bi₂Se₃ by over half.", "The gradient at Pd is what is left of large parts that cancel. In our repeats of gradients over 0.3 × 10²¹ V/m² that passed our other checks, our DFT code's and VASP's sizes differed by over a quarter at 3 of 36 sites of Pd and 12 of 55 of Pt."], "caution": "Some of these results are doubtful; see the notes after them.", "values": {"sites": {"Ag1": {"Vzz_1e21_V_per_m2": 5.59, "asymmetry": 0.18}, "Ag2": {"Vzz_1e21_V_per_m2": -4.48, "asymmetry": 0.06}, "Ag3": {"Vzz_1e21_V_per_m2": 2.32, "asymmetry": 0.49}, "Pd": {"Vzz_1e21_V_per_m2": -1.0, "asymmetry": 0.14, "Vzz_axis": "towards a neighbouring Te", "isotope": "105Pd", "quadrupole_coupling_size_MHz": 15.9, "highest_NQR_line_MHz": 4.75}, "Te1": {"Vzz_1e21_V_per_m2": 7.79, "asymmetry": 0.56}, "Te2": {"Vzz_1e21_V_per_m2": 11.4, "asymmetry": 0.11}}}, "structure": {"cell": {"a": 7.054, "b": 12.223, "c": 7.123, "beta": 110.13}, "sites": [["Ag", "2a", 0, 0, 0], ["Ag", "4g", 0, 0.3351, 0], ["Ag", "4h", 0, 0.169, 0.5], ["Pd", "2d", 0, 0.5, 0.5], ["Te", "4i", 0.2584, 0, 0.7222], ["Te", "8j", 0.2318, 0.3414, 0.7486]], "relaxed_in": "r²SCAN+rVV10", "starting_structure": "a calculated one from the Alexandria database"}, "ground_state": {"method": "r²SCAN+rVV10", "program": "our DFT code", "energy_above_hull_meV_per_atom": 50, "magnetic_order": "none"}, "notes_on_the_results": {"notes": ["At Pd, a coarser mesh of k-points changes the gradient by 6%.", "By Löwdin's projections, Pd's d orbitals hold 9.17 electrons, and dxy + dx²−y² − (dxz + dyz)/2 − dz² is +0.04, with z along the axis of Vzz. These counts move charge from anions to cations, so they compare only between sites with like neighbours, and to about 0.03 electron. A positive imbalance makes Vzz more positive, but uneven p orbitals, which aren't counted, often outweigh it.", "At Ag1, Ag2, Ag3, Te1 and Te2, a coarser mesh of k-points may change the gradient by up to a quarter, or by 0.04 × 10²¹ V/m² where it is small."]}, "run_times": {"this_property": ["Our DFT code, r²SCAN+rVV10 single point with electric field gradients, 2 runs (12 atoms): 26 s (288 k-points) and 40 s (9×9×9 k-mesh) on 16 vCPUs (Intel Xeon).", "Our DFT code, r²SCAN+rVV10 single point (12 atoms, 288 k-points): 65 s on 16 vCPUs (Intel Xeon).", "Together these used 35 vCPU-minutes."]}}